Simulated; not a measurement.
{"formula": "Sr2CrPuO6", "space_group": "P-1", "property": "relaxed structure and formation energy", "method": {"name": "r²SCAN+U (U = 1 eV on Cr)", "program": "dft", "known_error": "On oxides and halides with a U in our tests, it missed measured formation enthalpies by 0.03 eV per atom and volumes by 1% on average."}, "notes": ["A learned potential took the relaxation's first steps, and DFT finished it. No distortion of lower symmetry was looked for, except any that an order of spins or orbitals brings, so the crystal may be unstable against one.", "The values with spin–orbit coupling rest on a further run, with no atom moved and the spins started along c. All the others leave it out. With Pa to Cm we haven't tested the coupling's effect on the formation energy against measurement, and it can differ much between functionals and between programs.", "The hull is built from a list of measured and predicted phases of these elements, in the same method. Most of those were relaxed by a learned potential and then loosely by DFT, which in a few left the potential's cell as it was.", "The energies of the metals with a U, and of O₂, F₂ and Cl₂, each have a shift that is fitted to measured formation enthalpies.", "The density takes Pu's mass number as 244.", "A label such as O1 counts that element's sites, in the structure's order.", "Our list of phases has no other structure of this formula, so none was compared.", "A partly filled 5f shell has several states in r²SCAN, and a calculation can end in one that is up to 0.1 eV per atom above the lowest, with another gap and another ranking of the magnetic orders. An order of the 5f electrons can distort a crystal far more here than it really does: in our tests it strained a cubic one by 3.5%.", "The moments on plutonium are the spins alone, without the orbital moment, which opposes the spin and is usually as large or larger. The real moments on plutonium, and their order, may be quite different, or they may vanish.", "Plutonium has no stable isotope, so this crystal is radioactive.", "Its gap is called direct or indirect in the zone of the magnetic cell, which is twice as large as the crystal's primitive cell and folds its bands. r²SCAN puts the filled 5f levels of plutonium too high and the empty ones too low, so the real gap may be much wider than r²SCAN's, as it was by 1.5 to 2 eV in our tests of three dioxides.", "r²SCAN+U can choose the wrong magnetic order, or give one to a crystal that really has none."], "structure": {"cell": {"a": 5.673, "b": 5.687, "c": 5.739, "alpha": 119.19, "beta": 119.56, "gamma": 90.1}, "sites": [["Sr", "2i", 0.2474, 0.7579, 0.5021], ["Cr", "1a", 0, 0, 0], ["Pu", "1e", 0.5, 0.5, 0], ["O", "2i", 0.211, 0.311, 0.0372], ["O", "2i", 0.2178, 0.2171, 0.4808], ["O", "2i", 0.294, 0.8089, 0.0015]], "relaxed_in": "r²SCAN+U (U = 1 eV on Cr)", "before_relaxation": {"source": "a calculated one from the Alexandria database", "space_group": "C2/m", "cell": {"a": 9.978, "b": 5.788, "c": 5.842, "beta": 125.31}, "sites": [["Sr", "4i", 0.2522, 0, 0.7621], ["Cr", "2a", 0, 0, 0], ["Pu", "2d", 0, 0.5, 0.5], ["O", "4i", 0.2444, 0, 0.3213], ["O", "8j", 0.0427, 0.2442, 0.7999]]}}, "values": {"formation_energy_eV_per_atom": -3.07, "energy_above_hull_meV_per_atom": 5, "band_gap_eV": 1.17, "gap_is_direct": true, "least_direct_gap_eV": 1.17, "density_g_per_cm3": 7.07, "volume_Å3_per_atom": 13.33, "magnetic_order": "antiferromagnetic", "kind_of_order_is_decided_in_this_method": true, "net_moment_μB_per_formula_unit": 0.0, "formation_energy_with_spin_orbit_eV_per_atom": -3.105, "band_gap_with_spin_orbit_eV": 1.18, "dimensions_of_bonding": 3, "is_polar": false, "nearest_neighbours_Å": {"Cr–O": 1.99, "Pu–O": 2.11, "Sr–O": 2.54}, "neighbours": {"Sr": "12 O at 2.54 to 3.25 Å [distorted SrO₁₂ cuboctahedron]", "Cr": "6 O at 1.99 Å [CrO₆ octahedron]", "Pu": "6 O (4 at 2.11 and 2 at 2.15 Å) [PuO₆ octahedron]", "O1": "1 Cr at 1.99 Å, 1 Pu at 2.11 Å and 3 Sr (1 at 2.54, 1 at 2.71 and 1 at 3.10 Å)", "O2": "1 Cr at 1.99 Å, 1 Pu at 2.15 Å and 4 Sr at 2.68 to 3.02 Å", "O3": "1 Cr at 1.99 Å, 1 Pu at 2.11 Å and 4 Sr (2 at 2.60 to 2.61 and 2 at 3.16 to 3.21 Å)"}, "shortest_distances_of_other_pairs_Å": {"Sr–Cr": 3.47, "Sr–Pu": 3.49, "Sr–Sr": 3.94}, "lowest_mixture_of_other_formulas": [{"formula": "Sr2Pu2O7", "space_group": "P-1", "share_of_atoms": 0.44, "formation_energy_eV_per_atom": -3.337, "structure_is_by_analogy": true}, {"formula": "SrCr2O4", "space_group": "Pmmn", "share_of_atoms": 0.28, "formation_energy_eV_per_atom": -2.66, "structure_is_from": "the Materials Project"}, {"formula": "Sr2CrO4", "space_group": "Pna2_1", "share_of_atoms": 0.14, "formation_energy_eV_per_atom": -2.801, "structure_is_from": "the Materials Project"}, {"formula": "Sr2PuO4", "space_group": "Pbam", "share_of_atoms": 0.14, "formation_energy_eV_per_atom": -3.357, "structure_is_by_analogy": true}], "energy_above_that_mixture_meV_per_atom": 5}, "notes_on_the_results": {"notes": ["The crystal's relaxation began in space group C2/m with 10 atoms in the primitive cell, and didn't keep that symmetry.", "Through its 12 O, Sr shares faces with 6 Sr, 4 Cr and 4 Pu, and corners with 12 Sr. Through its 6 O, Cr shares faces with 8 Sr, and corners with 6 Pu. Through its 6 O, Pu shares faces with 8 Sr, and corners with 6 Cr.", "The formation energy is relative to fcc Sr (ferromagnetic in r²SCAN, unlike the real metal; the moments lower that metal by about 8 meV per Sr atom), Cr's fitted energy, distorted δ-Pu (not its usual form, antiferromagnetic in r²SCAN, unlike the real metal) and O₂'s fitted energy.", "Occupations of the d shells' natural orbitals, out of 1 for each spin, with U = 1 eV on Cr: Cr, majority 0.97 × 2, 0.96, 0.32, 0.31 and minority 0.24 × 2, 0.10 × 2, 0.09."]}, "run_times": {"relaxation_and_ground_state": ["The learned potential PET-OMat, first guess at the structure, which DFT may not use (10 atoms): 11 s on 4 vCPUs (AMD EPYC).", "r²SCAN+U single point, 9 runs: from 44 s (10 atoms, 4×4×4 k-mesh, spin-polarised) to 88 s (10 atoms, 120 k-points, spin-polarised, light settings) on 4 vCPUs (Intel Xeon), summing to 9.0 min.", "r²SCAN+U single point, 20 runs (spin-polarised): from 21 s (20 atoms, 60 k-points, light settings) to 2.7 min (20 atoms, 64 k-points, light settings) on 16 vCPUs, summing to 19 min.", "r²SCAN+U relaxation, 5 runs (spin-polarised): from 66 s (10 atoms, 5×5×5 k-mesh, 7 steps) to 4.1 min (20 atoms, 36 k-points, 9 steps) on 16 vCPUs, summing to 12 min.", "r²SCAN+U single point with band energies, 3 runs (20 atoms, spin-polarised): from 41 s (24 k-points, bands at 13 k-points) to 4.4 min (192 k-points, bands at 130 k-points) on 16 vCPUs (Intel Xeon), summing to 9.0 min.", "r²SCAN+U+SOC single point with band energies (20 atoms, 24 k-points, bands at 13 k-points): 97 s on 16 vCPUs (AMD EPYC).", "Together these used 12 vCPU-hours."]}}